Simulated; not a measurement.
{"formula": "Sc3Ir2Sn3", "space_group": "P-62m", "property": "relaxed structure and formation energy", "method": {"name": "r²SCAN", "program": "our DFT code", "known_error": "On alloys and other crystals with few anions or none in our tests, it missed measured formation enthalpies by 0.05 eV per atom and volumes by 1.5% on average. Its competing phases and elements may have used any of our builds. Put on one zero, their energies agreed within 0.13 meV per atom in nine of ten, but about one magnetic run in fifty ended in another state."}, "notes": ["A learned potential took the relaxation's first steps, and DFT finished it. No distortion of lower symmetry was looked for, except any that an order of spins or orbitals brings, so the crystal may be unstable against one.", "The values with spin–orbit coupling rest on a further run, with no atom moved. All the others leave it out. In our tests on six compounds, our DFT code and VASP differed by 0.01 eV per atom on average in the coupling's effect on the formation energy.", "The hull is built from a list of measured and predicted phases of these elements, in the same method. Most of those were relaxed by a learned potential and then loosely by DFT, which in a few left the potential's cell as it was.", "In our tests the cohesive energies of 22 transition metals missed by 0.4 eV per atom on average, and a compound carries its elements' errors in proportion.", "The states at the Fermi level are averaged over about 0.1 eV.", "The formation energy is relative to hcp Sc (ferromagnetic in r²SCAN, unlike the real metal; the moments lower that metal by about 40 meV per Sc atom), fcc Ir and grey Sn.", "Our list of phases has no other structure of this formula, so none was compared.", "r²SCAN puts grey tin, the reference for Sn, about 0.1 eV per atom too far below white tin, the metal (against the real difference in Mehl et al., arXiv:2010.07168). So a metal's formation energy can be about 0.1 eV too high for each Sn atom, as our fit to measured intermetallics also finds, with a wide scatter. That changes its energy above the hull only where elemental Sn is a competing phase."], "values": {"formation_energy_eV_per_atom": -0.803, "energy_above_hull_meV_per_atom": 17, "cohesive_energy_eV_per_atom": 5.32, "band_gap_eV": 0.0, "states_at_fermi_level_per_eV_per_atom": 0.36, "unenhanced_sommerfeld_coefficient_mJ_per_K2_per_mol_of_atoms": 0.85, "density_g_per_cm3": 9.18, "volume_Å3_per_atom": 19.79, "magnetic_order": "none", "formation_energy_with_spin_orbit_eV_per_atom": -0.793, "band_gap_with_spin_orbit_eV": 0.0, "states_at_fermi_level_with_spin_orbit_per_eV_per_atom": 0.32, "dimensions_of_bonding": 3, "is_polar": false, "nearest_neighbours_Å": {"Sc–Ir": 2.8, "Ir–Sn": 2.86}, "neighbours": {"Sc": "4 Ir at 2.80 Å, 6 Sn (2 at 3.04 and 4 at 3.12 Å) and 2 Sc at 3.26 Å", "Ir": "6 Sc at 2.80 Å, 3 Sn at 2.86 Å and 2 Ir at 3.26 Å", "Sn": "2 Ir at 2.86 Å, 6 Sc (2 at 3.04 and 4 at 3.12 Å) and 4 Sn (2 at 3.24 and 2 at 3.26 Å)"}, "lowest_mixture_of_other_formulas": [{"formula": "ScIrSn", "space_group": "P-62m", "share_of_atoms": 0.75, "formation_energy_eV_per_atom": -0.862, "structure_is_by_analogy": true}, {"formula": "ScSn", "space_group": "I4_1/amd", "share_of_atoms": 0.25, "formation_energy_eV_per_atom": -0.695, "structure_is_by_analogy": true}], "energy_above_that_mixture_meV_per_atom": 17}, "structure": {"cell": {"a": 7.489, "c": 3.259}, "sites": [["Sc", "3f", 0.4069, 0, 0], ["Ir", "2d", "1/3", "2/3", 0.5], ["Sn", "3g", 0.75, 0, 0.5]], "relaxed_in": "r²SCAN", "before_relaxation": {"source": "a calculated one from the Alexandria database", "space_group": "P-62m", "cell": {"a": 7.548, "c": 3.248}, "sites": [["Sc", "3f", 0.4072, 0, 0], ["Ir", "2d", "1/3", "2/3", 0.5], ["Sn", "3g", 0.7527, 0, 0.5]]}}, "notes_on_the_results": {"notes": ["The relaxed crystal is itself among the listed phases, one from Alexandria.", "No lower state came from starting with parallel spins."]}, "run_times": {"relaxation_and_ground_state": ["The learned potential PET-MAD, first guess at the structure, which DFT may not use (8 atoms): 18 s on 4 vCPUs (AMD EPYC).", "Our DFT code, r²SCAN single point (8 atoms, 63 k-points, spin-polarised): 13 s on 4 vCPUs (AMD EPYC).", "Our DFT code, r²SCAN relaxation (8 atoms, 300 k-points, 5 steps): 22 s on 4 vCPUs (AMD EPYC).", "Our DFT code, r²SCAN single point, 4 runs (8 atoms): from 9 s (275 k-points, light settings) to 20 s (275 k-points, spin-polarised, light settings) on 4 vCPUs (AMD EPYC), summing to 63 s.", "Our DFT code, r²SCAN relaxation (8 atoms, 735 k-points, 5 steps): 13 s on 16 vCPUs (AMD EPYC).", "Our DFT code, r²SCAN single point with band energies (8 atoms, 324 k-points, bands at 144 k-points): 37 s on 4 vCPUs (AMD EPYC).", "Our DFT code, r²SCAN single point with density of states (8 atoms, 144 k-points, 1,152-point k-mesh for the density of states): 15 s on 4 vCPUs (AMD EPYC).", "Our DFT code, r²SCAN+SOC single point with density of states (8 atoms, 144 k-points, 1,152-point k-mesh for the density of states): 19 s on 16 vCPUs (AMD EPYC).", "Together these used 20 vCPU-minutes."]}}